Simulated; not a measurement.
{"formula": "CaSc2Ag3", "space_group": "P4/mmm", "property": "plasma frequency and Fermi velocity", "method": {"name": "r²SCAN", "program": "The DFT code and BoltzTraP2 26.3.1", "known_error": "In our tests on 28 metals, its plasma frequencies missed the measured ones by 13% in the median and were mostly too high, most of all in the magnets Fe and FeSn, at 1.7 and 2.6 times the measured."}, "notes": ["BoltzTraP2 interpolated the bands from 980 irreducible k-points. The sums over the Fermi surface are at 300 K, without spin–orbit coupling. The plasma frequency is Drude's, unscreened. All electrons are taken to have one mean free path λ, which isn't calculated. Correlations that make electrons heavier are left out."], "values": {"plasma_frequency_eV": 4.61, "rms_fermi_velocity_1e5_m_per_s": 4.95, "resistivity_times_mean_free_path_1e-16_ohm_m2": 12.3, "lowest_plasma_frequency_eV": 3.48, "highest_plasma_frequency_eV": 5.08, "resistivity_times_mean_free_path_along_best_axis_1e-16_ohm_m2": 10.6, "resistivity_times_mean_free_path_along_worst_axis_1e-16_ohm_m2": 18.0}, "structure": {"cell": {"a": 3.492, "c": 10.552}, "sites": [["Ca", "1a", 0, 0, 0], ["Sc", "2g", 0, 0, 0.3409], ["Ag", "1d", 0.5, 0.5, 0.5], ["Ag", "2h", 0.5, 0.5, 0.1973]], "relaxed_in": "r²SCAN", "starting_structure": "a calculated one from the Alexandria database"}, "ground_state": {"method": "r²SCAN", "program": "dft", "energy_above_hull_meV_per_atom": 16, "magnetic_order": "none"}, "notes_on_the_results": {"notes": ["The plasma frequency is 5.08 eV in the ab plane and 3.48 along c, with a root mean square of 4.61. On their own k-mesh, these sums have 0.71 states per eV and atom at the Fermi level.", "The resistivity times λ is 10.6 × 10⁻¹⁶ Ω m² in the ab plane and 18.0 along c, with a harmonic mean of 12.3."]}, "run_times": {"this_property": ["r²SCAN single point with band energies, 2 runs (6 atoms, 384 k-points): 13 s (bands at 72 k-points) and 15 s (bands at 164 k-points) on 4 vCPUs (AMD EPYC).", "r²SCAN single point with band energies, 5 runs (6 atoms, 384 k-points): from 8 s (bands at 371 k-points) to 12 s (bands at 980 k-points) on 16 vCPUs (AMD EPYC), summing to 46 s.", "BoltzTraP2, band interpolation and Boltzmann transport, 4 runs (6 atoms, 6 bands): from 7 s (72 irreducible k-points) to 13 s (980 irreducible k-points) on 4 vCPUs (AMD EPYC), summing to 36 s.", "Together these used 17 vCPU-minutes."]}}